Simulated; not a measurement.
{"formula": "MnPd6Au5", "space_group": "Cmmm", "property": "altermagnetism and spin splitting", "method": {"name": "r²SCAN", "program": "dft", "known_error": "Its classing of a given order agreed with a second analysis for all 137 antiferromagnets in our tests, so it is as sure as the calculated order and structure."}, "notes": ["The values leave out spin–orbit coupling.", "The remaining notes are on the crystal's structure and ground state.", "r²SCAN can give a metal moments that are too large, or that the real one lacks, and can choose the wrong order."], "caution": "The crystal's structure or ground state is in some doubt; see the notes after the results.", "structure": {"cell": {"a": 4.051, "b": 12.109, "c": 7.802}, "sites": [["Mn", "2a", 0, 0, 0], ["Pd", "4l", 0, 0.5, 0.2432], ["Pd", "8n", 0, 0.1651, 0.2459], ["Au", "2d", 0, 0, 0.5], ["Au", "4i", 0, 0.3354, 0], ["Au", "4j", 0, 0.334, 0.5]], "relaxed_in": "r²SCAN", "starting_structure": "a calculated one from the Open Quantum Materials Database"}, "values": {"is_altermagnet": false, "largest_spin_moment_within_a_sphere_μB": 4.25}, "ground_state": {"method": "r²SCAN", "program": "dft", "energy_above_hull_meV_per_atom": 6, "magnetic_order": "antiferromagnetic", "kind_of_order_is_decided_in_this_method": false}, "notes_on_the_results": {"notes": ["In the calculated order, spins are parallel out to 6.38 Å, and opposed in all of the Mn–Mn pairs at 7.80 Å and in none at 8.10 Å. The real crystal's pattern can be another.", "It isn't an altermagnet, since a translation takes one spin's atoms to the other's, which makes the two spins' bands the same at every k-point. None of the orders that were searched is one.", "The remaining notes are on the crystal's structure and ground state.", "The magnetic order is undecided, since the lowest states are too close to rank with confidence."]}}